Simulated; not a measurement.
{"formula": "ZnC4N6", "space_group": "Pnma", "property": "vacancy", "of": {"defect": "N vacancy", "site": ["N", "4c", 0.1613, 0.25, 0.8039], "charge": 0}, "method": {"name": "r²SCAN+rVV10 supercell, relaxed in a fixed cell", "program": "dft", "known_error": "In 25 pure metals the vacancy's energy was 0.3 eV from the measured one on average and up to 1.1 eV off, and five vacancies other than O's in compounds with a gap were 0.2 to 1.1 eV too low; no alloy or metallic compound was checked, and of magnetic compounds only two oxides, whose O vacancies were 0.3 and 0.9 eV too high."}, "notes": ["It is in a supercell of 88 atoms that repeats every 10.8 Å.", "Only the neutral defect was calculated, though in a crystal with a gap a charged one may cost less.", "An element's sites are numbered in the order in which the structure lists them.", "The remaining notes are on the crystal's structure and ground state.", "The gap in r²SCAN+rVV10 is typically 20 to 30% too narrow, by our tests."], "caution": "Some of these results are doubtful; see the notes after them.", "values": {"formation_energy_with_its_atom_put_in_its_element_eV": 1.94, "the_same_with_no_atom_moved_eV": 3.45, "element_as": "N₂ molecules", "change_of_net_moment_muB": 1.0}, "structure": {"cell": {"a": 7.66, "b": 7.6, "c": 11.33}, "sites": [["Zn", "4c", 0.2162, 0.25, 0.1558], ["C", "4c", 0.0641, 0.25, 0.478], ["C", "4c", 0.3625, 0.25, 0.4724], ["C", "8d", 0.2259, 0.1007, 0.7755], ["N", "4c", 0.004, 0.25, 0.0649], ["N", "4c", 0.1613, 0.25, 0.8039], ["N", "4c", 0.2154, 0.25, 0.5259], ["N", "4c", 0.4187, 0.25, 0.0525], ["N", "8d", 0.226, 0.0425, 0.2569]], "relaxed_in": "r²SCAN+rVV10", "starting_structure": "a measured one from the Crystallography Open Database"}, "ground_state": {"method": "r²SCAN+rVV10", "program": "dft", "energy_above_hull_meV_per_atom": 293, "magnetic_order": "none"}, "notes_on_the_results": {"notes": ["Of the sites that DFT relaxed, the cheapest is N2.", "Relaxing moves the nearest atoms: 2 C by 0.05 Å outwards. That counts only the distance from the site, and the whole move is up to 0.75 Å. The distances that shorten by 0.4 Å or more, to under 3.6 Å, are 1 C–C from 2.27 to 1.33 Å, 2 C–N from 3.38 to 2.53 Å, 2 C–C from 3.87 to 3.46 Å and 1 N–N from 4.02 to 3.48 Å.", "The crystal's gap in r²SCAN+rVV10 is 5.13 eV, and the vacancy leaves 1.0 electrons in it, about 2.6 eV above the valence band, and 2.0 empty states in it, about 3.3 eV above the valence band, and 1.0 empty states in it, about 3.8 eV above the valence band.", "A learned potential (PET-OMat) gave DFT its first guesses, and found no other low minimum by pushing the atoms around this vacancy. Also relaxed: N3, 0.15 eV higher (its largest move is C's 0.60 Å, its shortest new contact is C–C at 1.36 Å and its highest filled level lies about 2.5 eV above the valence band); N5, 0.79 eV higher (its largest move is N's 1.04 Å, its shortest new contact is C–Zn at 2.01 Å and its highest filled level lies about 2.4 eV above the valence band); N1, 0.93 eV higher (its largest move is N's 0.71 Å, its shortest new contact is C–Zn at 2.00 Å and its highest filled level lies about 2.4 eV above the valence band); N2 from the undistorted crystal, 1.19 eV higher. A further site was relaxed only with that potential, which puts N4 higher, though it can misrank them.", "The crystal lies above a mixture that has elemental N, so N's chemical potential in it may be above the element's, which would raise the energy by as much."]}, "run_times": {"this_property": ["The learned potential PET-OMat, relaxations of a supercell with a vacancy (87 atoms, 5 defect positions): 6.3 min on 16 vCPUs (AMD EPYC).", "r²SCAN+rVV10 relaxation in a fixed cell, 17 runs (4 k-points): from 26 s (88 atoms, 7 steps) to 1.7 min (87 atoms, spin-polarised, 23 steps) on 16 vCPUs (AMD EPYC), summing to 15 min.", "r²SCAN+rVV10 single point, 22 runs: from 14 s (44 atoms, 32 k-points) to 53 s (87 atoms, 16 k-points, spin-polarised) on 16 vCPUs (AMD EPYC), summing to 8.7 min.", "r²SCAN+rVV10 single point (44 atoms, 8 k-points): 18 s on 4 vCPUs (AMD EPYC).", "Together these used 7.9 vCPU-hours.", "Its runs, timed or not, include those on the perfect crystal, but not any shared ones behind its element's energy."]}}